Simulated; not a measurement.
{"material": "amorphous SiO₂/largely crystalline HfO₂ with an oxide layer of 50% Mg and 50% W, at 3.6×10¹⁴ cations/cm²", "family": "thinner and thicker dipole layers between amorphous silica and largely crystalline hafnia", "design": {"dopant": "Mg", "codopant": "W", "share": 50, "cations": 4}, "added_cations_1e14_per_cm2": {"Mg": 1.81, "W": 1.81}, "method": "Learned potentials made this structure. NEP89 quenched the two films, and PET-MAD relaxed them, and then, with every mass set to 25 u, melted the middle of the stack at 5000 K, held it at 3200 K for 4.5 ps, cooled it to 1400 K in 9 ps and then to 100 K, and relaxed it. r²SCAN at 500 eV (PAW, Γ point, dipole correction) then relaxed it for up to 12 steps, towards 0.12 eV/Å. Atoms tagged 0 stayed where the potentials put them, and those tagged 2 moved as one body. The undoped stacks' and crystalline oxides' values were calculated beforehand in the DFT code, with the same PAW files. A threshold shift is the vacuum step of a blank, which is the same stack with a layer of HfO₂, less this stack's. The blank's layer has as many cations as this one. What HSE06 adds to the blank is taken from a blank with eight. No cell was tested for whether bonds still join the silica to the hafnia.", "check_against_measurements": "At this dose the method failed its check. With La, Al and Y, mean shifts from the blank were 0.165 V off, where predicting no shift gives 0.166, though the three came out in the measured order. From the stack with no layer, which wasn't the check's zero, they were 0.05 V off. The measured values were interpolated or scaled from other doses, and the other elements and quantities are unchecked at this one. Measured with Mg alone, in other stacks: −0.2 V (Ritzenthaler et al., ICICDT 2015) and −0.5 V (Sato et al., VLSI Symposium 2008), both at unknown doses. No measured shift was compared for W.", "limits": "There is no silicon channel, gate metal or fixed charge, and the layer was put at the interface by hand. The potentials have no explicit long-range electrostatics. PET-MAD's energies favour large dipoles more than r²SCAN's do, so it probably exaggerates differences between layers. The slab's free faces can set its gap. The melt's height is fixed by an assumed volume for each oxide, which the added thickness mostly repeats.", "note": "This is one small glass. Its step scatters from glass to glass by 0.6 to 1.2 V, depending on the layer, so only the mean of many is a prediction. A state's shares are as the DFT code divides it among the atoms, and another division would give other shares.", "zero_of_the_shifts": "The blank only adds HfO₂ to HfO₂, which should shift nothing, yet its vacuum step lies 0.21 ± 0.05 V from that of the stack with no layer, for an unknown cause. So the zero of these shifts is unsure by about that much, and those from the blank were mostly more negative than the measured ones.", "threshold_shift_of_all_cells_V": {"mean": -0.209, "standard_error": 0.069, "cells": 128, "mean_from_the_stack_with_no_layer": 0.004}, "r2SCAN": {"vacuum_step_hafnia_less_silica_eV": -0.996, "slab_gap_eV": 3.108, "highest_filled_state_shares": {"O": 0.95, "Si": 0.0, "Hf": 0.05, "Mg": 0.0, "W": 0.0}, "lowest_empty_state_shares": {"O": 0.37, "Si": 0.02, "Hf": 0.03, "Mg": 0.01, "W": 0.57}, "threshold_shift_V": -0.433, "largest_force_left_eV_per_angstrom": 0.099, "dopants": {"Mg": {"effective_coordination_number": 4.75, "oxygen_bond_angstrom": 2.062, "share_of_its_oxygens_on_Si": 0.2, "share_of_its_oxygens_on_Hf": 0.8}, "W": {"effective_coordination_number": 4.93, "oxygen_bond_angstrom": 1.865, "share_of_its_oxygens_on_Si": 0.36, "share_of_its_oxygens_on_Hf": 0.45}}, "Si_O_Si_bridges": 43, "oxygens_on_one_Si": 10, "O_O_bonds": 0}, "structure_from_the_learned_potentials": {"cell_angstrom": [10.5, 10.5, 28.0], "elements": "O O O O O Si Si O O O O O O O Si O O Si O O O Si Si Si Si O O Si O O O Si O Si O O O O O O O Si O O O Si O Si O O Si Si O O Si O Si O O Si Si O O O Si O Si O O Si O Si O O O O Hf Hf O Hf Hf O O O O O O O O Hf O O Hf Hf O Hf O Hf Hf O O O Hf O Hf Hf O Hf O Hf O O O O Hf O Hf Hf O Hf O Hf O Hf O O O O O O O O O O O O O O O Hf Hf Hf O O Mg O O O W O W O O O Mg O", "tags": "000100001100000111100001011101001111100100100110101111101101001110011110211212212211111222212122211111211222112122121222111211122212112221212112111111111111", "positions_angstrom": [[8.595, 2.858, 5.212], [7.49, 2.323, 7.522], [4.572, 2.184, 7.806], [3.968, 7.072, 11.765], [8.938, 7.068, 8.463], [7.246, 3.088, 6.113], [4.482, 1.883, 6.217], [7.182, 4.684, 6.396], [7.396, 3.588, 11.714], [5.167, 0.044, 9.251], [0.291, 10.341, 7.876], [3.583, 8.041, 5.76], [9.866, 8.601, 6.17], [5.073, 6.066, 6.324], [10.054, 2.414, 5.814], [10.036, 4.656, 11.68], [2.049, 5.314, 12.044], [4.61, 1.602, 9.306], [3.517, 9.239, 13.398], [5.875, 2.416, 5.533], [7.478, 7.368, 6.362], [3.532, 6.531, 6.364], [8.811, 2.454, 8.444], [6.21, 6.527, 14.309], [6.568, 6.095, 6.899], [8.83, 3.67, 9.489], [3.282, 9.179, 10.668], [7.198, 1.689, 16.93], [2.935, 6.519, 7.885], [3.477, 5.035, 9.895], [10.207, 0.818, 5.476], [3.209, 9.513, 6.348], [4.879, 4.678, 11.892], [10.01, 8.849, 11.688], [0.429, 9.901, 12.515], [2.398, 8.022, 15.794], [8.978, 1.134, 9.367], [2.65, 5.409, 5.55], [6.499, 6.269, 8.52], [5.322, 2.513, 10.439], [4.184, 0.282, 5.972], [2.167, 3.931, 6.091], [1.012, 5.736, 9.672], [8.343, 9.506, 7.989], [10.048, 2.59, 7.424], [7.676, 6.817, 9.466], [4.84, 9.536, 19.159], [9.527, 10.202, 8.886], [8.084, 5.83, 10.64], [0.786, 3.398, 5.388], [3.623, 5.555, 11.423], [4.089, 8.694, 12.005], [10.008, 9.31, 10.136], [3.057, 1.085, 9.585], [0.638, 5.815, 11.257], [2.064, 4.099, 7.726], [3.587, 10.027, 9.345], [6.835, 7.078, 12.916], [1.741, 9.798, 5.752], [8.592, 4.346, 10.926], [8.673, 8.107, 7.194], [3.147, 9.31, 7.95], [0.13, 7.298, 11.722], [6.199, 4.91, 14.305], [7.017, 8.329, 11.888], [3.262, 2.797, 5.687], [2.335, 5.307, 8.796], [7.1, 8.059, 10.287], [5.652, 9.182, 11.99], [5.782, 3.335, 11.768], [8.475, 8.969, 12.238], [0.245, 10.005, 6.286], [3.915, 2.618, 22.721], [5.142, 2.703, 19.17], [3.314, 10.434, 16.821], [1.474, 2.618, 22.782], [7.814, 9.053, 15.782], [2.623, 4.367, 22.356], [9.123, 7.867, 20.768], [1.321, 9.294, 16.975], [0.035, 6.116, 21.258], [9.164, 9.622, 22.718], [5.054, 6.094, 19.1], [10.34, 2.741, 19.128], [1.335, 2.207, 12.578], [2.812, 5.872, 17.762], [5.441, 2.628, 13.2], [9.163, 2.621, 22.72], [6.722, 2.619, 22.775], [2.622, 0.867, 22.355], [6.403, 0.87, 20.957], [8.046, 2.56, 18.038], [7.869, 4.369, 22.349], [2.145, 1.725, 16.282], [1.474, 9.615, 22.78], [0.036, 2.619, 21.252], [9.126, 0.875, 20.764], [9.541, 1.021, 18.519], [4.32, 0.906, 18.543], [7.097, 6.977, 15.587], [10.352, 6.022, 19.17], [1.052, 2.665, 15.006], [2.622, 7.866, 22.358], [6.675, 2.649, 15.725], [9.14, 4.482, 18.538], [5.284, 6.119, 21.248], [6.399, 4.37, 20.958], [7.87, 7.868, 22.35], [9.473, 5.045, 16.641], [4.026, 4.325, 18.518], [3.875, 0.87, 20.77], [7.835, 5.996, 18.636], [6.723, 6.12, 22.773], [3.916, 9.622, 22.727], [4.199, 9.093, 15.295], [3.874, 7.873, 20.771], [3.781, 7.779, 18.688], [7.872, 0.87, 22.347], [1.151, 0.868, 20.966], [0.038, 9.617, 21.251], [3.562, 4.433, 14.444], [9.154, 7.656, 18.734], [2.118, 8.789, 18.626], [5.285, 2.619, 21.249], [4.817, 4.572, 16.619], [10.465, 7.763, 17.123], [5.92, 0.886, 17.449], [1.149, 4.37, 20.97], [1.476, 6.116, 22.788], [3.918, 6.119, 22.724], [9.967, 9.595, 19.077], [6.723, 9.62, 22.776], [7.653, 8.43, 17.642], [1.442, 0.094, 15.032], [9.12, 4.375, 20.765], [3.872, 4.373, 20.768], [9.164, 6.118, 22.729], [4.724, 7.77, 16.931], [1.151, 7.863, 20.969], [10.173, 6.528, 15.596], [5.284, 9.62, 21.252], [3.214, 6.073, 15.77], [2.942, 2.568, 17.95], [6.4, 7.87, 20.959], [1.713, 3.996, 13.718], [9.416, 1.296, 13.846], [0.687, 0.744, 17.405], [6.094, 9.571, 15.016], [0.572, 0.967, 13.594], [4.656, 7.035, 14.537], [5.148, 3.418, 14.9], [9.323, 8.176, 14.82], [8.353, 0.503, 16.69], [4.011, 2.107, 15.412], [6.406, 6.73, 17.496], [1.341, 5.711, 14.908]]}, "structure_after_r2SCAN": {"cell_angstrom": [10.5, 10.5, 28.0], "elements": "O O O O O Si Si O O O O O O O Si O O Si O O O Si Si Si Si O O Si O O O Si O Si O O O O O O O Si O O O Si O Si O O Si Si O O Si O Si O O Si Si O O O Si O Si O O Si O Si O O O O Hf Hf O Hf Hf O O O O O O O O Hf O O Hf Hf O Hf O Hf Hf O O O Hf O Hf Hf O Hf O Hf O O O O Hf O Hf Hf O Hf O Hf O Hf O O O O O O O O O O O O O O O Hf Hf Hf O O Mg O O O W O W O O O Mg O", "tags": "000100001100000111100001011101001111100100100110101111101101001110011110211212212211111222212122211111211222112122121222111211122212112221212112111111111111", "positions_angstrom": [[8.595, 2.858, 5.212], [7.49, 2.323, 7.522], [4.572, 2.184, 7.806], [4.06, 6.919, 11.68], [8.938, 7.068, 8.463], [7.246, 3.088, 6.113], [4.482, 1.883, 6.217], [7.182, 4.684, 6.396], [7.442, 3.525, 11.71], [5.226, -0.016, 9.174], [0.291, 10.341, 7.876], [3.583, 8.041, 5.76], [9.866, 8.601, 6.17], [5.073, 6.066, 6.324], [10.054, 2.414, 5.814], [10.06, 4.58, 11.684], [2.094, 5.188, 12.027], [4.676, 1.54, 9.274], [3.558, 8.956, 13.405], [5.875, 2.416, 5.533], [7.478, 7.368, 6.362], [3.532, 6.531, 6.364], [8.811, 2.454, 8.444], [6.27, 6.137, 14.216], [6.568, 6.095, 6.899], [8.844, 3.679, 9.464], [3.398, 9.087, 10.658], [7.288, 1.192, 16.832], [2.935, 6.519, 7.885], [3.493, 4.953, 9.852], [10.207, 0.818, 5.476], [3.209, 9.513, 6.348], [4.863, 4.473, 11.886], [10.031, 8.729, 11.665], [0.5, 9.734, 12.47], [2.49, 7.578, 15.721], [8.986, 1.135, 9.366], [2.65, 5.409, 5.55], [6.499, 6.269, 8.52], [5.456, 2.433, 10.362], [4.184, 0.282, 5.972], [2.167, 3.931, 6.091], [1.02, 5.689, 9.675], [8.343, 9.506, 7.989], [10.048, 2.59, 7.424], [7.692, 6.783, 9.465], [4.96, 8.976, 19.068], [9.527, 10.202, 8.886], [8.12, 5.786, 10.624], [0.786, 3.398, 5.388], [3.66, 5.408, 11.394], [4.158, 8.524, 11.988], [9.954, 9.272, 10.136], [3.143, 1.023, 9.634], [0.683, 5.717, 11.267], [2.064, 4.099, 7.726], [3.656, 9.97, 9.349], [6.875, 6.818, 12.864], [1.741, 9.798, 5.752], [8.617, 4.305, 10.922], [8.673, 8.107, 7.194], [3.147, 9.31, 7.95], [0.178, 7.201, 11.684], [6.279, 4.518, 14.206], [7.067, 8.151, 11.933], [3.262, 2.797, 5.687], [2.335, 5.307, 8.796], [7.132, 8.006, 10.315], [5.713, 9.015, 12.062], [5.843, 3.185, 11.749], [8.526, 8.774, 12.308], [0.245, 10.005, 6.286], [4.014, 2.044, 22.645], [5.248, 2.151, 19.094], [3.417, 9.971, 16.733], [1.572, 2.043, 22.705], [7.908, 8.562, 15.738], [2.722, 3.793, 22.28], [9.222, 7.292, 20.691], [1.364, 8.784, 16.908], [0.133, 5.542, 21.181], [9.263, 9.048, 22.641], [5.162, 5.546, 19.031], [10.426, 2.182, 19.058], [1.332, 2.01, 12.525], [2.91, 5.342, 17.719], [5.514, 2.319, 13.088], [9.262, 2.047, 22.644], [6.821, 2.045, 22.698], [2.721, 0.292, 22.279], [6.502, 0.295, 20.88], [8.126, 2.036, 17.964], [7.968, 3.794, 22.272], [2.255, 1.234, 16.233], [1.572, 9.041, 22.704], [0.135, 2.044, 21.175], [9.224, 0.301, 20.687], [9.628, 0.476, 18.448], [4.432, 0.35, 18.468], [7.183, 6.513, 15.503], [10.449, 5.451, 19.097], [1.212, 2.277, 14.981], [2.721, 7.291, 22.281], [6.778, 2.178, 15.636], [9.234, 3.922, 18.458], [5.383, 5.545, 21.171], [6.498, 3.795, 20.881], [7.968, 7.294, 22.273], [9.569, 4.487, 16.564], [4.14, 3.779, 18.464], [3.974, 0.295, 20.693], [7.934, 5.44, 18.545], [6.822, 5.545, 22.696], [4.015, 9.047, 22.65], [4.285, 8.654, 15.246], [3.973, 7.299, 20.694], [3.862, 7.233, 18.63], [7.971, 0.295, 22.27], [1.25, 0.294, 20.889], [0.137, 9.042, 21.174], [3.661, 4.034, 14.412], [9.262, 7.088, 18.662], [2.245, 8.319, 18.526], [5.384, 2.044, 21.172], [4.958, 4.077, 16.566], [10.599, 7.171, 17.071], [6.012, 0.373, 17.341], [1.248, 3.795, 20.894], [1.574, 5.542, 22.712], [4.017, 5.545, 22.648], [10.08, 9.035, 18.972], [6.822, 9.045, 22.699], [7.768, 7.893, 17.584], [1.453, -0.281, 14.973], [9.219, 3.801, 20.688], [3.97, 3.799, 20.691], [9.263, 5.544, 22.652], [4.779, 7.203, 16.855], [1.25, 7.289, 20.892], [10.216, 5.996, 15.524], [5.383, 9.046, 21.175], [3.315, 5.646, 15.742], [3.046, 2.05, 17.902], [6.499, 7.296, 20.882], [1.826, 3.651, 13.67], [9.467, 1.061, 13.855], [0.783, 0.245, 17.36], [6.188, 9.076, 14.982], [0.626, 0.76, 13.594], [4.714, 6.621, 14.444], [5.244, 3.002, 14.848], [9.442, 7.714, 14.805], [8.442, 0.001, 16.597], [4.106, 1.672, 15.299], [6.505, 6.2, 17.418], [1.426, 5.28, 14.873]]}, "run_times": ["melt and quench of 2 cells with the learned potential PET-MAD, 64 runs (156 atoms): 2,168 to 6,032 s each on 4 vCPUs (AMD EPYC, Intel Xeon).", "r²SCAN relaxation, 128 runs (156 atoms): 76 to 901 s each on 16 vCPUs (AMD EPYC, Intel Xeon).", "HSE06 single point, 4 runs (156 atoms): 387 to 695 s each on 16 vCPUs (AMD EPYC)."]}